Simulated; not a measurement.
{"formula": "RbAg2TiF8", "space_group": "P-1", "property": "band gap", "method": {"name": "HSE06, without phonons or spin–orbit coupling", "program": "dft", "known_error": "We have no test on such magnets, and in our tests on 44 magnetic insulators of 3d metals HSE06 missed the measured gap by 0.7 eV on average."}, "notes": ["The least direct gap is taken within one spin.", "Coordinates of k are in the reciprocal axes of the conventional cell.", "The remaining notes are on the crystal's structure and ground state.", "r²SCAN can choose the wrong magnetic order, or give one to a crystal that really has none."], "caution": "The crystal's structure or ground state is in some doubt; see the notes after the results.", "values": {"band_gap_eV": 1.11, "gap_type": "indirect", "valence_top_at": "zone-boundary point k = (0.5, 0, −0.5)", "conduction_bottom_at": "zone-boundary point k = (0, 0.5, −0.5)", "least_direct_gap_eV": 1.15, "least_direct_gap_at": "zone-boundary point k = (0.5, 0.5, 0)", "sizes_of_the_largest_moments_within_atomic_spheres_μB": {"Ag": 0.3, "F": 0.16}}, "structure": {"cell": {"a": 4.868, "b": 5.445, "c": 7.702, "alpha": 102.24, "beta": 98.83, "gamma": 84.42}, "sites": [["Rb", "1a", 0, 0, 0], ["Ag", "2i", 0.4245, 0.4756, 0.7648], ["Ti", "1b", 0, 0, 0.5], ["F", "2i", 0.1264, 0.7703, 0.3065], ["F", "2i", 0.2214, 0.8274, 0.6635], ["F", "2i", 0.2844, 0.2154, 0.5099], ["F", "2i", 0.4593, 0.2694, 0.9858]], "relaxed_in": "r²SCAN", "starting_structure": "a calculated one from the Alexandria database"}, "ground_state": {"method": "r²SCAN", "program": "dft", "energy_above_hull_meV_per_atom": 70, "band_gap_eV": 0.47, "magnetic_order": "ferromagnetic", "kind_of_order_is_decided_in_this_method": false}, "notes_on_the_results": {"notes": ["Both edges belong to the minority spin.", "The remaining notes are on the crystal's structure and ground state.", "The magnetic order is undecided, since the lowest states are too close to rank with confidence.", "The gap depends on the order: in r²SCAN and on the same k-points, another state, with opposed spins and no net moment, has a gap that is 0.09 eV wider."]}, "run_times": {"this_property": ["HSE06 single point with band energies (12 atoms, 40 k-points, bands at 5 k-points, spin-polarised): 37 s on 16 vCPUs (Intel Xeon)."]}}